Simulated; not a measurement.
{"formula": "Ti4Cr2Al3C3", "space_group": "C2/c", "property": "orbital make-up of the electronic states", "method": {"name": "r²SCAN, with Löwdin's projections of the states", "program": "our DFT code", "known_error": "In our tests on 61 crystals, our DFT code and VASP agreed within 0.05 eV on a centre and 1 point on a share nine times in ten, but another choice of orbitals often changes a share by 10 to 60% of itself, and typically moves a centre by 0.1 eV, or by 0.3 for an early metal's d and 0.7 for a metal's p."}, "notes": ["Our DFT code projects the states on free atoms' orbitals, made orthogonal by Löwdin's method, and our own script averages over energy, so counts and shares are approximate.", "A shell's centre is the mean energy of the middle 80% of its filled states, over all its element's atoms, and its marks are the means around their 10% and 90% points. Its count includes its share of the bonds, so a formally empty shell has one too.", "Energies are from the Fermi level, and states are counted down to −17 eV. A shell may have gaps between its marks, so its centre is a mean and needn't be a level. Weight in a distant band can pull a mark far out, and the centre too.", "Densities of states are of both spins, and are converged to about 5%, except beside narrow peaks and in dips. Those at the Fermi level are averaged over about 0.1 eV, so beside a steep edge they take in its tail.", "The rest of the states lies in shells that aren't named, such as most elements' outer s, or in no orbital, as between the atoms. Most metals' empty p shells aren't projected on, so their neighbours' counts and shares take in part of that weight.", "The remaining notes are on the crystal's structure and ground state.", "r²SCAN puts the magnetic metals Cr, Fe and Co too low in energy beside many of their compounds, so one that has been made can seem unstable, most of all where that element is among its competing phases.", "r²SCAN can give a metal moments that are too large, or that the real one lacks, and can choose the wrong order."], "structure": {"cell": {"a": 8.919, "b": 5.179, "c": 13.613, "beta": 102.63}, "sites": [["Ti", "8f", 0.1132, 0.0816, 0.0882], ["Ti", "8f", 0.2203, 0.083, 0.4117], ["Cr", "8f", 0.0569, 0.4172, 0.9199], ["Al", "4e", 0, 0.8879, 0.25], ["Al", "8f", 0.154, 0.4279, 0.2496], ["C", "4c", 0.25, 0.25, 0], ["C", "8f", 0.0816, 0.2543, 0.4997]], "relaxed_in": "r²SCAN", "starting_structure": "a calculated one from the Open Quantum Materials Database"}, "values": {"filled_shells": {"Ti 3d": {"electrons_per_atom": 2.9, "centre_eV": -2.51, "lower_mark_eV": -6.7, "upper_mark_eV": -0.5}, "Cr 3d": {"electrons_per_atom": 5.1, "centre_eV": -2.43, "lower_mark_eV": -5.7, "upper_mark_eV": -0.6}, "Al 3p": {"electrons_per_atom": 2.3, "centre_eV": -3.07, "lower_mark_eV": -6.9, "upper_mark_eV": -1.1}, "C 2p": {"electrons_per_atom": 3.3, "centre_eV": -4.0, "lower_mark_eV": -5.5, "upper_mark_eV": -2.4}}, "states_at_the_fermi_level_per_eV_per_atom": 0.39, "mean_states_per_eV_per_atom_in_ranges_from_the_fermi_level": {"−1.5 to 0 eV": 0.53, "−0.3 to 0 eV": 0.39, "0 to 0.3 eV": 0.4, "0 to 1.5 eV": 0.6}, "shares_at_the_fermi_level_percent": {"Ti 3d": 49, "Cr 3d": 34, "Al 3p": 8, "C 2p": 4, "the rest": 5}, "states_at_the_fermi_level_per_eV_per_atom_of_its_element": {"Ti 3d": 0.58, "Cr 3d": 0.8, "Al 3p": 0.12, "C 2p": 0.062}}, "ground_state": {"method": "r²SCAN", "program": "our DFT code", "energy_above_hull_meV_per_atom": 109, "magnetic_order": "antiferromagnetic"}, "notes_on_the_results": {"notes": ["Within 1.5 eV of the Fermi level the density of states, per eV and atom and averaged over about 0.1 eV, is highest (0.91) at the lower end of that range. Within 1.5 eV of the Fermi level it is lowest (0.37) at −0.25 eV."]}, "run_times": {"this_property": ["Our DFT code, r²SCAN single point with density of states (48 atoms, 84 k-points, 520-point k-mesh for the density of states, spin-polarised): 13 min on 16 vCPUs (Intel Xeon)."]}}